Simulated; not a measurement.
{"subject": "A step of wet etching: the Si–Br bond of Si(SiH₃)₃–Br, attacked in water by HF₂⁻, with 4 further water molecules", "context": "The cluster is a free molecule that stands for one site of silicon after a halogen's etch, with no lattice to hold it. The etchant is met in buffered and dilute HF. Clusters and etchants are crossed systematically, so this needn't be a workable etch, and one step's rate isn't a film's etch rate.", "cluster_smiles": "[SiH3][Si:1]([SiH3])([SiH3])[Br:2]", "etchant_smiles": "[F-:3].F", "numbered_atoms": "1 is the centre, 2 leaves it, and 3 or an atom like it attacks. Protons on N, O, S and halogens are free to move, so the names are of the starting forms.", "total_charge": -1, "method": {"search": "A learned potential (OrbMol-v2), with a correction for the solvent that we fitted to DFT, searched at random for the complexes, intermediates and saddles, with protons passing directly or by way of the other molecules. It kept only paths on which the named etchant breaks the named bond, though a water may bind the centre too, and which leave the cluster's other bonds whole. So an attack by another of the molecules, on another bond or on a capping group may be faster. Most of that search ran on a quicker network that we taught to copy the potential, which then refined the lowest. All structures are closed shells, so no path by way of radicals, or of the solid's own electrons and holes, was searched.", "structures_and_vibrations": "B3LYP-D4 in PySCF, in a C-PCM continuum of water with SMD's radii (but at least 2 Å for metals), then converged the lowest candidates, followed each saddle downhill to both its ends by relaxations in short steps, and gave the vibrations, by differences of its forces. Its basis is def2-SVP on H to F, and def2-TZVP on heavier atoms without the main groups' f functions, with diffuse functions on N, chalcogens and halogens. Every structure, vibration and energy here is from DFT or beyond. ", "energies": "Final energies are single points by PySCF, in the def2-TZVPD basis with density fitting, in SMD's continuum of water at 25 °C, with SMD18's radii for Br and I and at least 2 Å for each metal. Elements past Kr have def2's scalar-relativistic core potentials, and there is no other relativity, no spin–orbit coupling and no counterpoise correction. The second continuum is C-PCM, with 1.2 times the van der Waals radii (1.32 Å for H, and at least 2.4 Å for metals) and no surface tensions. The values in a vacuum are on the same structures. There most ions with two or more negative charges don't bind their last electrons, which only the basis holds in. CCSD(T) is a composite estimate of its basis limit in a vacuum, with ωB97M-V's solvation energy added: Hartree–Fock in quadruple zeta, MP2's correlation extrapolated from triple and quadruple zeta (both by PySCF), and Psi4's DLPNO-CCSD(T) less its local MP2 in triple zeta, with its normal cut-offs, but for a tight one on pairs and looser ones on triples. The bases are jun-cc-pV(n+d)Z for H, B to F and Al to Cl, cc-pwCVnZ for the d block, and aug-cc-pwCVnZ less its highest diffuse shell for the heavier p block, with core potentials from Cu on. The d block's outer cores and the heavier p block's d shells are correlated, and other cores are frozen. On 14 small reactions of ours, the local approximation was 0.014 eV (0.6% of their mean size) from canonical CCSD(T) on average, and at most 0.04 eV (3%), and bound every complex a little too weakly.", "charges_and_bond_orders": "Charges, Wiberg's bond orders (both in intrinsic atomic orbitals) and frontier levels are ωB97M-V's in SMD. Atoms are numbered by their lines in that point's own structure, and angles are in degrees.", "free_energies": "A free energy adds to each method's energy the zero-point and thermal terms of a rigid rotor and harmonic oscillator, with Grimme's free-rotor entropy for soft modes, at 1 mol/L. Each state is the lowest arrangement that was found for it, with no symmetry number or entropy of conformers, so values are for one bond. Changes of conformer and of hydrogen bonds, the moves of protons away from an intermediate's centre or within the reactants' and products' complexes, and a metal's uptake of water are all taken to be fast.", "barriers_and_rates": "The barrier is the largest rise in free energy along the path, from the separate reactants, their complex, or any intermediate that is reached before that rise's top. B3LYP-D4, with estimated thermal terms, judges which minima off the path are so reached. But where such a minimum seemed deep enough to raise the barrier, and its way in lay within about 30 kJ/mol of that top, ωB97M-V at 25 °C settles it for all methods. Every method's barrier is along the path that is lowest by ωB97M-V, which needn't be its own lowest. Rates are Eyring's, with no tunnelling or recrossing. The continuum is that of pure water at 25 °C at every temperature, which is a rough stand-in for a hot or concentrated bath, and its own entropy is counted in the energy. Bringing molecules together costs a gas's entropy here, so a barrier from the separate reactants probably grows too fast with temperature, by roughly 15 kJ/mol in 100 K, and these rates give no reliable activation energy."}, "known_errors": "These calculations missed their check against measurements, in every method. On 31 measured rates of molecules in water, ωB97M-V's barriers are 13 kJ/mol (17%) off on average, which is over a hundredfold in rate. It orders 49 of 53 clearly different pairs of molecules' rates rightly, but its differences are about as far off as the measured ones are large. Against 19 etch rates of Si, Ge and their compounds, each taken as one site's barrier, it's 27 kJ/mol (30%) off, and orders only 16 of 21 clear pairs rightly, so it doesn't predict selectivities. Its 22 activation energies are 30 kJ/mol (51%) too low on average. No molecule tested an oxidation, fluoride's attack on Si, or any bond of Si or Ge but Si–O, and nothing tested HfO₂, ZrO₂, a low-k film or any III–V compound but AlN. In our own tests, three new searches in place of the one, with an earlier and less thorough way of following them up, moved 102 barriers by 4 kJ/mol (6%) on average, 13 of them by over 10, and by at most 26. Converging and vibrating the structures again in a triple-zeta basis on every atom moved 21 smaller cases' barriers by 1.2 kJ/mol (1.4%) on average, and by at most 4. The forces leave out the grid's response. Adding it, on a finer grid, moved 34 structures' free energies by 0.3 kJ/mol on average (0.4% of a typical barrier), and by at most 3.", "separate_reactants": {"about": "The zero of every level is the cluster alone at 1 mol/L, and the etchant together with its waters at 1 mol/L, each in the continuum. The etchant's waters are arranged as in a further search, for forms with fewer hydrogen bonds, whose softer vibrations lower the free energy. ", "cluster": {"centre": "Si2", "centre's_charge": 0.14, "centre's_neighbours": [{"atoms": "Si2–Br5", "group": "Br, which leaves", "length_ang": 2.303, "bond_order": 0.86, "charge": -0.32, "hydrogen_bonds_accepted": 0}, {"atoms": "Si2–Si1", "group": "SiH₃", "length_ang": 2.346, "bond_order": 0.97, "charge": 0.42, "angle_from_the_leaving_atom": 106}, {"atoms": "Si2–Si3", "group": "SiH₃", "length_ang": 2.346, "bond_order": 0.97, "charge": 0.42, "angle_from_the_leaving_atom": 106}, {"atoms": "Si2–Si4", "group": "SiH₃", "length_ang": 2.346, "bond_order": 0.97, "charge": 0.42, "angle_from_the_leaving_atom": 106}], "highest_filled_eV": -9.547, "lowest_empty_eV": 0.407}, "etchant_with_its_waters": {"molecules": "HF₂⁻ + 4 H₂O", "highest_filled_eV": -11.241, "imaginary_modes_counted_as_real_per_cm": ["29i", "7i"]}}, "mechanism": "associative: the centre takes a new group, and the bond breaks afterwards", "lowest_path_found": [{"point": "the reactants' complex", "molecules": "Si₄H₉Br + HF₂⁻ + 4 H₂O", "free_energy_at_25_C_kJ_per_mol": {"ωB97M-V": 24.3, "PBE0-D3(BJ)": 32.1, "r²SCAN-D4": 26.1, "LC-ωPBE-D3(BJ)": 32.4, "ωB97M-V in C-PCM": 24.3}, "energy_without_thermal_terms_by_ωB97M-V_kJ_per_mol": -47.7, "centre": "Si2", "centre's_charge": 0.18, "centre's_neighbours": [{"atoms": "Si2–Br5", "group": "Br, which leaves", "length_ang": 2.372, "bond_order": 0.75, "charge": -0.41, "hydrogen_bonds_accepted": 0}, {"atoms": "Si2–Si1", "group": "SiH₃", "length_ang": 2.344, "bond_order": 0.97, "charge": 0.43, "angle_from_the_leaving_atom": 103}, {"atoms": "Si2–Si3", "group": "SiH₃", "length_ang": 2.343, "bond_order": 0.98, "charge": 0.42, "angle_from_the_leaving_atom": 98}, {"atoms": "Si2–Si4", "group": "SiH₃", "length_ang": 2.343, "bond_order": 0.97, "charge": 0.44, "angle_from_the_leaving_atom": 103}]}, {"point": "held point 1", "what": "No clearly lower saddle was found for this part, in which Si2–F6 forms. So B3LYP-D4 held that bond at a series of lengths, and relaxed each structure from its neighbour, starting from an arrangement that the learned potential had searched for. This is that scan's highest point.", "scan's_lengths_ang": [1.78, 1.89, 2.05, 2.22, 2.38], "scan's_B3LYP-D4_energies_above_a_minimum_with_the_bond_whole_kJ_per_mol": [12.0, 12.0, 16.0, 23.3, 22.5], "free_energy_at_25_C_kJ_per_mol": {"ωB97M-V": 22.9, "PBE0-D3(BJ)": 32.3, "r²SCAN-D4": 27.3, "LC-ωPBE-D3(BJ)": 33.5, "ωB97M-V in C-PCM": 22.0}, "energy_without_thermal_terms_by_ωB97M-V_kJ_per_mol": -48.1, "note": "By ωB97M-V, with the thermal terms, it lies under a neighbouring minimum, and so is no barrier from that side.", "centre": "Si2", "centre's_charge": 0.22, "centre's_neighbours": [{"atoms": "Si2–Br5", "group": "Br, which leaves", "length_ang": 2.446, "bond_order": 0.65, "charge": -0.48, "hydrogen_bonds_accepted": 0}, {"atoms": "Si2–Si1", "group": "SiH₃", "length_ang": 2.343, "bond_order": 0.97, "charge": 0.43, "angle_from_the_leaving_atom": 99}, {"atoms": "Si2–Si3", "group": "SiH₃", "length_ang": 2.343, "bond_order": 0.97, "charge": 0.43, "angle_from_the_leaving_atom": 99}, {"atoms": "Si2–Si4", "group": "SiH₃", "length_ang": 2.342, "bond_order": 0.98, "charge": 0.42, "angle_from_the_leaving_atom": 93}, {"atoms": "Si2–F6", "group": "F", "length_ang": 2.222, "bond_order": 0.17, "charge": -0.59, "hydrogen_bonds_accepted": 3, "angle_from_the_leaving_atom": 180}]}, {"point": "intermediate 1", "what": "an adduct", "molecules": "Si₄H₉BrF⁻ + HF + 4 H₂O", "free_energy_at_25_C_kJ_per_mol": {"ωB97M-V": -11.2, "PBE0-D3(BJ)": 0.0, "r²SCAN-D4": -2.3, "LC-ωPBE-D3(BJ)": -1.6, "ωB97M-V in C-PCM": -12.5}, "energy_without_thermal_terms_by_ωB97M-V_kJ_per_mol": -77.5, "centre": "Si2", "centre's_charge": 0.39, "centre's_neighbours": [{"atoms": "Si2–Br5", "group": "Br, which leaves", "length_ang": 2.832, "bond_order": 0.3, "charge": -0.67, "hydrogen_bonds_accepted": 0}, {"atoms": "Si2–Si1", "group": "SiH₃", "length_ang": 2.339, "bond_order": 0.98, "charge": 0.41, "angle_from_the_leaving_atom": 82}, {"atoms": "Si2–Si3", "group": "SiH₃", "length_ang": 2.341, "bond_order": 0.98, "charge": 0.4, "angle_from_the_leaving_atom": 81}, {"atoms": "Si2–Si4", "group": "SiH₃", "length_ang": 2.34, "bond_order": 0.98, "charge": 0.4, "angle_from_the_leaving_atom": 82}, {"atoms": "Si2–F6", "group": "F", "length_ang": 1.775, "bond_order": 0.41, "charge": -0.58, "hydrogen_bonds_accepted": 3, "angle_from_the_leaving_atom": 179}], "imaginary_modes_counted_as_real_per_cm": ["54i"]}, {"point": "held point 2", "what": "No clearly lower saddle was found for this part, in which Si2–Br5 breaks. So B3LYP-D4 held that bond at a series of lengths, and relaxed each structure from its neighbour, starting from an arrangement that the learned potential had searched for. All of that scan lies under a minimum with the bond whole, in another arrangement, so this is that minimum, with the bond held. Any barrier between the two arrangements isn't counted.", "scan's_lengths_ang": [2.85, 2.86, 3.01], "scan's_B3LYP-D4_energies_above_a_minimum_with_the_bond_whole_kJ_per_mol": [-21.8, -22.5, -25.9], "free_energy_at_25_C_kJ_per_mol": {"ωB97M-V": -10.8, "PBE0-D3(BJ)": 0.5, "r²SCAN-D4": -1.8, "LC-ωPBE-D3(BJ)": -1.1, "ωB97M-V in C-PCM": -12.0}, "energy_without_thermal_terms_by_ωB97M-V_kJ_per_mol": -77.5, "centre": "Si2", "centre's_charge": 0.39, "centre's_neighbours": [{"atoms": "Si2–Br5", "group": "Br, which leaves", "length_ang": 2.832, "bond_order": 0.3, "charge": -0.67, "hydrogen_bonds_accepted": 0}, {"atoms": "Si2–Si1", "group": "SiH₃", "length_ang": 2.339, "bond_order": 0.98, "charge": 0.41, "angle_from_the_leaving_atom": 82}, {"atoms": "Si2–Si3", "group": "SiH₃", "length_ang": 2.341, "bond_order": 0.98, "charge": 0.4, "angle_from_the_leaving_atom": 81}, {"atoms": "Si2–Si4", "group": "SiH₃", "length_ang": 2.34, "bond_order": 0.98, "charge": 0.4, "angle_from_the_leaving_atom": 82}, {"atoms": "Si2–F6", "group": "F", "length_ang": 1.775, "bond_order": 0.41, "charge": -0.58, "hydrogen_bonds_accepted": 3, "angle_from_the_leaving_atom": 179}], "other_imaginary_modes_counted_as_real_per_cm": ["54i"]}, {"point": "the products' complex", "molecules": "Si₄H₉F + Br⁻ + HF + 4 H₂O", "free_energy_at_25_C_kJ_per_mol": {"ωB97M-V": -28.9, "PBE0-D3(BJ)": -22.2, "r²SCAN-D4": -26.6, "LC-ωPBE-D3(BJ)": -19.6, "ωB97M-V in C-PCM": -38.1}, "energy_without_thermal_terms_by_ωB97M-V_kJ_per_mol": -106.2, "centre": "Si2", "centre's_charge": 0.51, "centre's_neighbours": [{"atoms": "Si2–Br5", "group": "Br, which leaves", "length_ang": 3.159, "bond_order": 0.14, "charge": -0.67, "hydrogen_bonds_accepted": 2}, {"atoms": "Si2–Si1", "group": "SiH₃", "length_ang": 2.35, "bond_order": 0.97, "charge": 0.38}, {"atoms": "Si2–Si3", "group": "SiH₃", "length_ang": 2.35, "bond_order": 0.97, "charge": 0.39}, {"atoms": "Si2–Si4", "group": "SiH₃", "length_ang": 2.348, "bond_order": 0.97, "charge": 0.38}, {"atoms": "Si2–F6", "group": "F", "length_ang": 1.682, "bond_order": 0.53, "charge": -0.62, "hydrogen_bonds_accepted": 0}]}], "barrier": {"at_25_C_kJ_per_mol": {"ωB97M-V": 24.3, "PBE0-D3(BJ)": 32.3, "r²SCAN-D4": 27.3, "LC-ωPBE-D3(BJ)": 33.5, "ωB97M-V in C-PCM": 24.3}, "range_over_the_methods_kJ_per_mol": 9.2, "that_range_as_percent_of_ωB97M-V's_barrier": 38, "by_ωB97M-V_it_runs": "from the separate reactants to the reactants' complex", "its_parts_by_ωB97M-V_kJ_per_mol": {"energy_in_a_vacuum": -88.6, "the_continuum": 40.9, "zero_point_energy": 12.7, "thermal_enthalpy": -0.7, "minus_T_times_entropy": 59.9}, "the_same_rise_by_the_structures'_B3LYP-D4_kJ_per_mol": 37.8}, "rates": [{"celsius": 25, "barrier_by_ωB97M-V_kJ_per_mol": 24.3, "log10_of_the_rate_per_second_with_1_mol_per_L_of_etchant": {"ωB97M-V": 8.5, "PBE0-D3(BJ)": 7.1, "r²SCAN-D4": 8.0, "LC-ωPBE-D3(BJ)": 6.9, "ωB97M-V in C-PCM": 8.5}}, {"celsius": 80, "barrier_by_ωB97M-V_kJ_per_mol": 35.4, "log10_of_the_rate_per_second_with_1_mol_per_L_of_etchant": {"ωB97M-V": 7.6, "PBE0-D3(BJ)": 6.4, "r²SCAN-D4": 7.2, "LC-ωPBE-D3(BJ)": 6.2, "ωB97M-V in C-PCM": 7.6}}], "net_reaction": {"about": "That bond's reaction with the neutral reagent, between separate molecules in the continuum with no explicit water, each at 1 mol/L but for water, which is pure. Against eight measured equilibria, ωB97M-V's net reactions are 28 kJ/mol (109%) too favourable for the four in which HF replaces a borate's OH, and 6 (47%) off on average for the rest. Against the NBS tables (Wagman et al., J. Phys. Chem. Ref. Data 11, Suppl. 2, 1982), ωB97M-V in SMD hydrates a lone HF 14 kJ/mol (43%) too weakly, and a water 4 kJ/mol (16%) too strongly, which by itself makes the side with HF too high.", "smiles": "F + [SiH3][Si]([SiH3])([SiH3])Br >> Br + F[Si]([SiH3])([SiH3])[SiH3]", "free_energy_at_25_C_kJ_per_mol": {"ωB97M-V": -4.9, "PBE0-D3(BJ)": 5.1, "r²SCAN-D4": -7.2, "LC-ωPBE-D3(BJ)": -0.6, "CCSD(T)": -0.7, "ωB97M-V in C-PCM": -8.6}, "energy_without_thermal_terms_by_ωB97M-V_kJ_per_mol": 3.7}, "starts_in_the_search": 10010, "doubts": ["Some of these results are doubtful; see the notes after them."], "series": ["Si–Br, with H or SiH₃ on the centre, in which what changes is the number of SiH₃ groups on the centre", "Si(SiH₃)₃–Br with each etchant"], "structures_ang": {"the separate cluster": ["Si 1.921 -0.595 1.038", "Si -0.146 0.277 0.353", "Si -1.798 -1.371 0.111", "Si 0.032 1.670 -1.526", "Br -0.856 1.632 2.076", "H 1.742 -1.371 2.292", "H 2.877 0.517 1.278", "H 2.455 -1.486 -0.024", "H -1.923 -2.139 1.376", "H -3.098 -0.729 -0.208", "H -1.415 -2.291 -0.992", "H 0.496 0.867 -2.688", "H -1.294 2.265 -1.833", "H 1.008 2.754 -1.251"], "the reactants' complex": ["Si 2.078 -1.992 0.588", "Si 2.108 -0.202 -0.924", "Si 0.569 -0.302 -2.689", "Si 2.490 1.925 -0.018", "Br 4.075 -0.610 -2.187", "F 0.120 0.254 0.538", "F -0.006 0.451 2.884", "O -2.048 -1.559 3.033", "O -1.962 -1.518 0.235", "O -1.604 2.152 -0.267", "O -3.711 0.448 -0.721", "H 3.171 -2.953 0.284", "H 0.786 -2.719 0.513", "H 2.270 -1.493 1.974", "H 0.647 -1.649 -3.316", "H -0.830 -0.046 -2.274", "H 0.958 0.708 -3.709", "H 2.535 1.856 1.465", "H 1.409 2.859 -0.425", "H 3.784 2.479 -0.497", "H 0.074 0.376 1.879", "H -2.106 -1.611 2.051", "H -1.364 -0.879 3.174", "H -2.664 -0.913 -0.097", "H -1.168 -0.944 0.273", "H -1.253 2.568 -1.069", "H -0.921 1.492 -0.004", "H -4.421 0.687 -0.107", "H -3.012 1.136 -0.586"], "held point 1": ["Si -1.396 -0.414 -2.760", "Si 0.473 0.790 -2.021", "Si 0.138 2.894 -1.046", "Si 2.424 -0.401 -1.514", "Br 1.336 1.517 -4.191", "F -0.311 0.135 -0.048", "F -2.391 0.624 1.039", "O 0.290 -1.809 3.207", "O -2.223 -0.631 3.610", "O -0.351 -2.544 0.584", "O 1.308 0.572 2.138", "H -2.618 0.060 -2.059", "H -1.610 -0.276 -4.223", "H -1.212 -1.856 -2.448", "H 0.937 3.007 0.203", "H 0.527 4.003 -1.953", "H -1.298 3.057 -0.693", "H 3.573 0.542 -1.468", "H 2.677 -1.390 -2.595", "H 2.360 -1.129 -0.221", "H -1.540 0.436 0.568", "H 0.092 -2.212 2.331", "H 0.734 -0.966 2.962", "H -2.338 -0.181 2.754", "H -1.348 -1.076 3.525", "H 0.370 -2.982 0.107", "H -0.316 -1.611 0.285", "H 0.745 0.477 1.341", "H 0.970 1.363 2.584"], "intermediate 1": ["Si -1.870 2.646 0.394", "Si -1.174 0.418 0.239", "Si -1.316 -0.919 2.155", "Si -1.365 -0.642 -1.839", "Br -3.971 -0.022 0.252", "F 0.579 0.696 0.248", "F 3.269 -0.588 -2.362", "O 1.717 1.831 2.585", "O 2.121 1.511 -1.884", "O 2.195 -1.646 0.041", "O 0.417 -3.766 -0.045", "H -0.686 3.554 0.421", "H -2.701 3.034 -0.775", "H -2.642 2.886 1.639", "H 0.045 -1.141 2.727", "H -1.896 -2.250 1.852", "H -2.134 -0.259 3.204", "H -2.281 0.092 -2.748", "H -0.036 -0.723 -2.510", "H -1.858 -2.035 -1.671", "H 2.795 0.286 -2.201", "H 1.465 1.187 3.264", "H 1.370 1.453 1.758", "H 1.531 1.775 -2.609", "H 1.530 1.323 -1.124", "H 2.617 -1.445 -0.817", "H 1.690 -0.837 0.241", "H -0.428 -3.433 -0.382", "H 1.019 -2.984 -0.052"], "held point 2": ["Si -1.870 2.646 0.394", "Si -1.174 0.418 0.239", "Si -1.316 -0.919 2.155", "Si -1.365 -0.642 -1.839", "Br -3.971 -0.022 0.252", "F 0.579 0.696 0.248", "F 3.269 -0.588 -2.362", "O 1.717 1.831 2.585", "O 2.121 1.511 -1.884", "O 2.195 -1.646 0.041", "O 0.417 -3.766 -0.045", "H -0.686 3.554 0.421", "H -2.701 3.034 -0.775", "H -2.642 2.886 1.639", "H 0.045 -1.141 2.727", "H -1.896 -2.250 1.852", "H -2.134 -0.259 3.204", "H -2.281 0.092 -2.748", "H -0.036 -0.723 -2.510", "H -1.858 -2.035 -1.671", "H 2.795 0.286 -2.201", "H 1.465 1.187 3.264", "H 1.370 1.453 1.758", "H 1.531 1.775 -2.609", "H 1.530 1.323 -1.124", "H 2.617 -1.445 -0.817", "H 1.690 -0.837 0.241", "H -0.428 -3.433 -0.382", "H 1.019 -2.984 -0.052"], "the products' complex": ["Si 1.713 2.505 0.040", "Si 0.346 1.770 1.804", "Si -1.530 3.126 2.212", "Si -0.082 -0.538 1.866", "Br -1.468 1.308 -0.740", "F 1.309 2.015 3.161", "F 0.996 -3.815 -0.987", "O -2.770 -1.771 -0.735", "O 0.536 -0.487 -2.766", "O -0.757 -2.799 -2.243", "O 2.618 -1.579 -1.262", "H 1.103 3.634 -0.708", "H 2.999 2.998 0.615", "H 2.045 1.415 -0.910", "H -1.693 4.183 1.181", "H -1.344 3.815 3.524", "H -2.784 2.337 2.303", "H 0.626 -1.118 3.046", "H -1.528 -0.830 2.035", "H 0.418 -1.240 0.661", "H 0.033 0.117 -2.179", "H -2.791 -2.091 0.181", "H -2.452 -0.843 -0.664", "H -0.333 -1.944 -2.535", "H 1.326 -0.753 -2.238", "H 0.192 -3.389 -1.522", "H -1.509 -2.510 -1.660", "H 2.652 -1.108 -0.415", "H 2.131 -2.407 -1.066"]}, "notes_on_the_results": {"doubts": ["The highest point of the climb is the reactants' complex, and no saddle, so the barrier is only a rough one."]}, "run_times": ["search by a learned potential (OrbMol-v2) plus a model of solvation (29 atoms): 890 s on 32 vCPUs (AMD EPYC).", "convergence of saddles, with the descents to their ends, by B3LYP-D4 in C-PCM water, in PySCF, 2 runs (29 atoms): 586 to 883 s each on 16 vCPUs (AMD EPYC, Intel Xeon).", "relaxation of the lowest candidates by B3LYP-D4 in C-PCM water, in PySCF, 3 runs (29 atoms): 580 to 748 s each on 16 vCPUs (AMD EPYC, Intel Xeon).", "vibrations by B3LYP-D4 in C-PCM water, in PySCF, 6 runs (29 atoms): 875 to 1,016 s each on 32 vCPUs (AMD EPYC, Intel Xeon).", "def2-TZVPD single points in PySCF, in four functionals in SMD water, and in ωB97M-V also in C-PCM and a vacuum, 6 runs (29 atoms): 646 to 874 s each on 8 vCPUs (Intel Xeon).", "search by a learned potential (OrbMol-v2) plus a model of solvation, 6 runs (14 to 29 atoms): 19 to 1,279 s each on 16 vCPUs (AMD EPYC, Intel Xeon).", "relaxed scan of a bond by B3LYP-D4 in C-PCM water, in PySCF, 2 runs (29 atoms): 143 to 2,076 s each on 16 vCPUs (AMD EPYC).", "relaxation of the lowest candidates by B3LYP-D4 in C-PCM water, in PySCF (14 atoms): 30 s on 8 vCPUs (Intel Xeon).", "vibrations by B3LYP-D4 in C-PCM water, in PySCF, 2 runs (14 atoms): 146 to 174 s each on 16 vCPUs (AMD EPYC, Intel Xeon).", "relaxation of the lowest candidates by B3LYP-D4 in C-PCM water, in PySCF, 5 runs (2 to 15 atoms): 12 to 178 s each on 4 vCPUs (AMD EPYC, Intel Xeon).", "vibrations by B3LYP-D4 in C-PCM water, in PySCF, 4 runs (2 to 15 atoms): 7 to 337 s each on 4 vCPUs (AMD EPYC, Intel Xeon).", "def2-TZVPD single points in PySCF, in four functionals in SMD water, and in ωB97M-V also in C-PCM and a vacuum, 6 runs (2 to 15 atoms): 11 to 177 s each on 4 vCPUs (AMD EPYC, Intel Xeon).", "search by a learned potential (OrbMol-v2) plus a model of solvation, 2 runs (2 atoms): 11 to 18 s each on 4 vCPUs (AMD EPYC)."]}